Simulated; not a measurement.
{"defect": "interstitial H", "place": "5.3 Å into the amorphous Al₂O₃ from interface 1, the upper (110) face of In₀.₅Ga₀.₅As under Al₂O₃", "stack": "Al₂O₃ on In₀.₅Ga₀.₅As(110)", "series": ["interstitial H in a stack of Al₂O₃ on In₀.₅Ga₀.₅As(110), by its depth at interface 1, the upper (110) face of In₀.₅Ga₀.₅As under Al₂O₃"], "model": "The clean cell has 262 atoms and is 11.8 × 12.5 Å in the plane. It repeats 18 Å of In₀.₅Ga₀.₅As and 12 Å of amorphous Al₂O₃, with no vacuum. The cell is a periodic stack of 18 Å of In₀.₅Ga₀.₅As(110), at its own r²SCAN lattice in the plane, and 12 Å of amorphous Al₂O₃, of about 3.2 g/cm³. The alloy is ordered, with In and Ga in alternate (110) planes, and Ga in the outer ones. The channel's two faces have 8 Ga–O, 4 As–Al, 2 Ga–H and 2 As–H bonds. The film has just enough oxygen to close every shell. The learned potentials NEP89 and PET-MAD melted the film and cooled it over about 110 ps, with restraints that kept the faces' chosen bonds, the layers and a small dipole, and kept it from crystallising. It was chosen from several such quenches for a clean gap and a weak field in the channel, in r²SCAN. r²SCAN made and undid 12 defects in it, to let it settle, and relaxed its atoms and its period. A real interface has many local structures, and this is only one model. Its faces' As was allowed to bond to the film's metal but not to O, which sets a large dipole. Six As and two Ga atoms there are threefold. In HSE06 the film's bands, and probably its defects' levels with them, lie 1.5 eV lower against the channel than on a cation-terminated (001) face, and the barrier for electrons is 1.2 eV in place of 2.8. Measured barriers are nearer the latter.", "method": "Plane-wave PAW DFT in our DFT code, with waves that fade out about a cutoff of 510 eV and end at 561, the one k-point (¼, ¼, ¼) and 0.01 eV of Gaussian smearing. The meta-GGA r²SCAN and the screened hybrid HSE06 each relaxed all the atoms, at a fixed lattice. The learned potential PET-MAD, which knows no charge, relaxed 70 starts near this site and proposed 28 forms. Rough neutral single points, and then the relaxed states' orbitals, suggested which charges could be stable with the Fermi level between about -1.6 and 1.5 eV on HSE06's scale below. No charge past ±4 was tried, nor past ±2 in a cell that differs from the clean one only by an O atom or an added H. r²SCAN relaxed the likeliest forms, and some that were built by rule, with the charge +1, 0 or −1. In each charge that it held, it also relaxed any new form among the lowest two that another learned potential found from those forms and 32 or more distortions. That search had two rounds, whose starts and forms are counted together, repeats included. The second had more and other distortions, and handed up to twice as many forms to r²SCAN. HSE06 relaxed the lowest of them and further starts, with the charge +1 or −1. Each charge's lowest state was then solved again, in every functional, with a free spin and a search for lower electronic states. A charge counts only if it stays at the defect. Its periodic images are removed by this study's own solution of Komsa and Pasquarello's model, with a Gaussian charge and a fitted dipole between layers of calculated permittivity, lined up at the far atoms. As a check, HSE06 relaxed each state again in a cell of twice the area, without that search. A layer's band edges are calculated apart, in the same functional on a k-mesh, and lined up by the potential at its inner atoms. They are the bulk material's, and lack a thin layer's confinement, though a monolayer's are those of the lone sheet. A crystal's have r²SCAN's shift from spin–orbit coupling, which nothing else has, and a glass's lie in the tails of its bands. No energy has vibrations or temperature.", "known_errors": "Against 10 measured levels of dangling bonds at Si and SiC under SiO₂, HSE06 was 0.58 eV off on average (28% of the gap). That failed our check, as it did no better between like cases than predicting no change. On Si its +1/0 levels were on average 0.31 eV too low (28%), and its 0/−1 levels 0.13 eV too high (12%). Against 46 measured levels of main-group defects in bulk crystals, placed in the middle of such stacks' channels, HSE06 gave a value for 43, and was 0.13 eV off on average (7% of the gap). That missed our marks, but beat predicting no change between like cases. Against 24 measured levels of transition metals placed likewise, HSE06 was 0.18 eV off on average (13% of the gap). That passed our check. Against 9 measured levels in insulators, which are less surely assigned, HSE06 gave a value for 7, and was 0.54 eV off on average (8% of the insulator's calculated gap), mostly too low. That missed our marks, but beat predicting no change between like cases. Against 36 measured valence offsets at insulators, HSE06 was 0.73 eV off on average (36% of their size), mostly too low. That missed our marks, but beat predicting no change between like cases. HSE06's isotropic hyperfine couplings were a median of 22% from 9 measured ones. That missed our marks, but beat predicting no change between like cases. This stack's HSE06 barrier for holes from In₀.₅Ga₀.₅As into amorphous Al₂O₃, as a mean over its interfaces, is 1.04 eV (39%) over one laboratory's measurement. This stack's HSE06 barrier for electrons from the valence edge of In₀.₅Ga₀.₅As into amorphous Al₂O₃, as a mean over its interfaces, is 1.63 eV (48%) under the median of 2 laboratories' measurements. A 4×4 k-mesh moved r²SCAN's formation energies of seven defects by up to 0.03 eV (about 1%) in a stack on Si that is 12 Å wide, and a Si vacancy's by 0.18 eV (about 5%) in one of 11 Å. The search for forms had one round unless the method says two, and it can miss a lower one, above all in a glass. After one round, a harder search put some charge over 0.1 eV lower in r²SCAN in 18 of 70 random defects, by 0.55 eV on average (19% of those formation energies) and up to 1.3. After two, a third round did so in 8 of 50 others, by 0.47 eV on average (23% of those formation energies) and up to 1.0. A state with fewer than two unpaired electrons had our DFT code's light search for lower electronic states, and its standard one lowered none of 180 such states. In 139 defects, VASP's r²SCAN levels on the same structures differed by 0.02 eV on average (0.8% of the first layer's HSE06 gap).", "notes": ["The defect may have further levels in its own layer's wider gap, since a charge whose orbital lies in the bands of In₀.₅Ga₀.₅As can't be kept on it here.", "In charge −1 it lies 2.2 Å into the amorphous Al₂O₃ from interface 1, the upper (110) face of In₀.₅Ga₀.₅As under Al₂O₃.", "At a level outside the gap of In₀.₅Ga₀.₅As, one of the two charges would in time give its carrier to those bands. It stays at the defect here, since this thin cell's gap is wider or its own atoms hold it."], "conventions": "Edges, levels and orbitals count from each functional's own valence edge of In₀.₅Ga₀.₅As, where that layer comes nearest to the defect. A formation energy has the Fermi level there, and exchanges atoms with H₂ molecules. Atoms keep their numbers in the clean stack. The near atoms' places count from the defect's centre, with z across the layers. Each is at its periodic image nearest that, so a bond may cross the cell's edge. An IAO charge is an atom's charge in our DFT code's intrinsic atomic orbitals. A distortion includes any shift of whole layers against each other, which so small a cell can exaggerate.", "band_edges_eV": {"HSE06": {"In₀.₅Ga₀.₅As": {"valence": 0.0, "conduction": 0.52}, "amorphous Al₂O₃": {"valence": -3.83, "conduction": 1.61}}, "HISS": {"In₀.₅Ga₀.₅As": {"valence": 0.0, "conduction": 0.84}, "amorphous Al₂O₃": {"valence": -4.41, "conduction": 2.1}}, "TASK": {"In₀.₅Ga₀.₅As": {"valence": 0.0, "conduction": 0.83}, "amorphous Al₂O₃": {"valence": -3.47, "conduction": 2.64}}, "r²SCAN": {"In₀.₅Ga₀.₅As": {"valence": 0.0, "conduction": 0.19}, "amorphous Al₂O₃": {"valence": -3.2, "conduction": 1.17}}, "G₀W₀ from HSE06, in the bulk crystal, on HSE06's scale, with no like correction to the defect's levels": {"known_error": "G₀W₀'s edges aren't shown to be better than the hybrids'.", "In₀.₅Ga₀.₅As": {"valence": -0.53, "conduction": 0.14}}}, "lowest held charges as the Fermi level rises through the gap of In₀.₅Ga₀.₅As": {"HSE06": ["−1"], "HISS": ["−1"], "TASK": ["−1"], "r²SCAN": ["−1"]}, "charge_transition_levels": [{"charges": "+1/−1", "eV": {"HSE06": -0.73, "HISS": -0.66, "TASK": -1.14, "r²SCAN": -1.07}, "against In₀.₅Ga₀.₅As": {"under the valence edge": ["HSE06", "HISS", "TASK", "r²SCAN"]}, "in_HSE06": {"both_charges_can_be_the_lowest": true, "mass_weighted_distortion_angstrom_root_u": 15.7, "that without the shift of the whole In₀.₅Ga₀.₅As against the rest": 12.9, "note": "The two charges differ in their bonds, so the distortion and any relaxation energy include that rebonding, which may have a barrier.", "from the edges of In₀.₅Ga₀.₅As, eV": {"over_valence": -0.73, "under_conduction": 1.25}, "from the edges of amorphous Al₂O₃, eV": {"over_valence": 3.09, "under_conduction": 2.34}, "eV in a cell of twice the area": -0.72}}], "charges_tried_and_not_held": {"r²SCAN": {"0": "the charge or a change of bonds went elsewhere in the stack"}}, "agreement_of_the_functionals": {"formation_energies_of_one_sign": "2 of 2"}, "run_times": ["r²SCAN relaxation in our DFT code (262 atoms): 150 s on 16 vCPUs (AMD EPYC).", "search of the defect's forms with the learned potential PET-MAD, 2 runs (263 atoms): 313 to 425 s each on 16 vCPUs (AMD EPYC, Intel Xeon).", "r²SCAN single point with a search for lower states in our DFT code (262 atoms): 126 s on 32 vCPUs (AMD EPYC).", "r²SCAN rough single points on the proposed forms in our DFT code, 8 runs (263 atoms): 136 to 343 s each on 16 vCPUs (AMD EPYC 9755, Intel Xeon 6975P-C).", "r²SCAN relaxation in our DFT code, 22 runs (262 to 263 atoms): 15 to 45 s each on one H100.", "relaxations with a learned potential, and not DFT, 4 runs (263 atoms): 11 to 17 s each on one shared H100.", "r²SCAN single point with a search for lower states in our DFT code, 2 runs (263 atoms): 16 to 17 s each on one H100.", "HSE06 relaxation in our DFT code, 2 runs (262 to 524 atoms): 30 to 64 s each on one H200.", "HSE06 single point with a search for lower states in our DFT code (262 atoms): 59 s on one H200.", "HSE06 relaxation in our DFT code, 5 runs (263 to 525 atoms): 25 to 87 s each on one H100.", "HSE06 single point with a search for lower states in our DFT code, 2 runs (263 atoms): 54 to 57 s each on one H100.", "HISS single point with a search for lower states in our DFT code, 3 runs (262 to 263 atoms): 76 to 89 s each on one H100.", "TASK single point with a search for lower states in our DFT code, 2 runs (263 atoms): 16 to 19 s each on one H100.", "TASK single point with a search for lower states in our DFT code (262 atoms): 118 s on 32 vCPUs (AMD EPYC)."]}